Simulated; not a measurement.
{"formula": "RuP3O9", "space_group": "P-1", "property": "surface energy and band edges", "of": {"face": "(0 1 0)", "terminations": ["P, with O at 0.08 Å beneath it as cut", "PO, with O at 0.18 Å beneath it as cut"]}, "method": {"name": "r²SCAN on a slab, with HSE06 for the band edges that are marked so", "program": "our DFT code"}, "notes": ["The cut breaks 3.8 P–O (1.58 Å) and 1.9 Ru–O (2.03 Å) bonds per nm², for the two new faces together.", "The slab's two sides differ, so its energy and stress are their means, and any pair of numbers is in the order of the terminations.", "The slab is bare and stoichiometric. A learned potential (PET-OMat) chose its cut and starting positions, from which r²SCAN relaxed it, with its middle held.", "The remaining notes are on the crystal's structure and ground state.", "r²SCAN can choose the wrong magnetic order, or give one to a crystal that really has none."], "caution": "Some of these results are doubtful; see the notes after them.", "structure": {"cell": {"a": 5.049, "b": 7.046, "c": 10.404, "alpha": 98.75, "beta": 92.12, "gamma": 91.81}, "sites": [["Ru", "1a", 0, 0, 0], ["Ru", "1g", 0, 0.5, 0.5], ["P", "2i", 0.2417, 0.3059, 0.2316], ["P", "2i", 0.473, 0.0498, 0.8214], ["P", "2i", 0.4982, 0.3372, 0.642], ["O", "2i", 0.0915, 0.2943, 0.3519], ["O", "2i", 0.0887, 0.2635, 0.1038], ["O", "2i", 0.1837, 0.077, 0.8447], ["O", "2i", 0.2048, 0.363, 0.6274], ["O", "2i", 0.3343, 0.8767, 0.0693], ["O", "2i", 0.339, 0.6623, 0.4744], ["O", "2i", 0.383, 0.5112, 0.2371], ["O", "2i", 0.4608, 0.859, 0.3052], ["O", "2i", 0.4888, 0.1709, 0.2319]], "relaxed_in": "r²SCAN", "starting_structure": "a calculated one from the Materials Project", "slab": {"atoms": 78, "thickness_A": 20.9, "surface_cell": {"a": 5.05, "b": 10.4, "gamma": 87.9}}}, "values": {"mean_surface_energy_J_per_m2": null, "ionisation_energy_eV": null, "electron_affinity_eV": null}, "ground_state": {"method": "r²SCAN", "program": "our DFT code", "energy_above_hull_meV_per_atom": 0, "magnetic_order": "ferrimagnetic"}, "notes_on_the_results": {"notes": ["The slab, or the cell that it's set against, may not have kept the crystal's state of spins and orbitals, since the slab has under a quarter of that cell's gap. So its figures are unreliable, and none is given as a value.", "The remaining notes are on the crystal's structure and ground state.", "Only estimates put some other structures of this formula higher, so one may still be lower. They rest on stored DFT results in VASP's r²SCAN and VASP's r²SCAN+rVV10, shifted by a fit to the scale of our DFT code's r²SCAN. Only the shift depends on structures that a learned potential relaxed.", "Its opposed Ru moments are equal, as in an antiferromagnet, and it counts as ferrimagnetic only because no symmetry relates their sites.", "Without a U, the gap in r²SCAN of a compound with moments on an open d shell can be several times too narrow.", "The ground state leaves out spin–orbit coupling, which is strong on Ru, and can change or remove the moments, and with them the order and any gap."], "on_the_method": {"known_error": "None applies, since it gives no value."}}, "run_times": {"this_property": ["The learned potential PET-OMat, first guess at the structure, which DFT may not use (26 atoms): 13 s on 4 vCPUs (AMD EPYC).", "The learned potential PET-OMat, screening and relaxations of candidate slabs, 4 runs: from 2.0 min (at most 96 atoms, 1 face) to 11 min (at most 96 atoms, 14 faces) on 16 vCPUs (AMD EPYC), summing to 24 min.", "Our DFT code, r²SCAN relaxation in a fixed cell, 12 runs (spin-polarised, cell with vacuum): from 76 s (52 atoms, 10 k-points, 7 steps) to 9.1 min (78 atoms, 32 k-points, 9 steps) on 16 vCPUs (AMD EPYC), summing to 55 min.", "Our DFT code, r²SCAN single point, 22 runs (spin-polarised): from 21 s (26 atoms, 84 k-points) to 15 min (78 atoms, 66 k-points, cell with vacuum) on 16 vCPUs (AMD EPYC), summing to 83 min.", "Our DFT code, r²SCAN single point with band energies, 5 runs (spin-polarised): from 10 s (26 atoms, 24 k-points, bands at 1 k-point) to 4.8 min (104 atoms, 12 k-points, bands at 17 k-points, cell with vacuum) on 16 vCPUs (AMD EPYC), summing to 12 min.", "Our DFT code, HSE06 single point with band energies (26 atoms, 24 k-points, bands at 5 k-points, spin-polarised): 83 s on 16 vCPUs (AMD EPYC).", "Our DFT code, HSE06 single point, 4 runs (spin-polarised, cell with vacuum): from 3.8 min (52 atoms, 8 k-points) to 12 min (78 atoms, 6 k-points) on 16 vCPUs (AMD EPYC), summing to 29 min.", "Together these used 55 vCPU-hours.", "These runs were for 5 cuts of its faces together."]}}